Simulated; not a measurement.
{"capacitor": "A film of polar (Pca2₁) Hf₀.₅Zr₀.₅O₂ (001), 8 cation planes thick, at the polar bulk's lattice, between Al(111) electrodes", "model": "It's a periodic stack at 0 K, which starts as one domain with abrupt, coherent interfaces, though the search may move their outermost anions. One slab of the electrode joins the film's top to the next image's bottom, which shorts the capacitor. The cell's area is 26.4 Å², each plane has 2 of the film's cations, and the electrodes are strained onto it. The alloy is one ordered arrangement, with the same composition in every layer, so its gap can differ from a random alloy's. Unless a change is named, the film starts stoichiometric, with each face ending in half of a plane of O, one for each outermost cation. Polarisation is counted from the cubic fluorite's, with every O kept between its two planes of cations.", "method": "Plane-wave PAW DFT in VASP 6.6.1 at 520 eV, with 6 irreducible k-points, Gaussian smearing of 0.15 eV and no spin. For each face the learned potential PET-MAD proposed structures, from a basin-hopping search of the registry and the outermost atoms' places, at one orientation of the electrode. Where it found several low ones, they were ranked by three DFT steps each, in a film of 6 cation planes whose middle was held as in the bulk. The whole stack's atoms and its third cell vector were then relaxed in r²SCAN+rVV10, with PET-MAD proposing the steps. Every other method is a single point on that structure. A barrier is the distance from the Fermi level to the film's band edge, extrapolated to its outermost cations along the straight line of the electrostatic potential at its middle's atoms, whose slope is the field. In a polar (001) fluorite that line is fitted with a tail from each face, which falls to 31% a plane, so its field is the one that the middle would have without the faces' distortions. r²SCAN+rVV10's edges are those of a crystal that repeats the film's middle, on a Γ-centred mesh and without spin–orbit coupling. Each other method's edges are those, moved by its difference from r²SCAN+rVV10 in the bulk. r²SCAN+rVV10, PBEsol, LDA and RPBE, whose gaps are too small, are each self-consistent in the whole stack, as is TASK, whose gap is wider. The values with HSE06's edges keep r²SCAN+rVV10's potential and Fermi level in the stack. The polarisation is the Berry phase of the crystal that repeats the middle, and the displacement field adds the electrons' response to the film's field, by PBEsol's optical permittivity. A layer's offset is null where it lacks a fifth or more of the bulk's anions. A contact is a pair within 1.2 times the sum of its covalent radii, and isn't a bond where anions lie between two metals.", "known_errors": "These ideal interfaces miss our marks against measured ones, which are rough, oxidised and full of defects. Our 52 barriers with HSE06's edges are a mean of 0.6 eV (28%) off, counting three that we couldn't calculate as wholly wrong, and their changes between electrodes 0.47 eV (94%), with 71% of signs right. In GaN the Fermi level always came out too near the valence band, by up to 1.2 eV. In our own tests, HSE06 in the whole stack differed from its edges alone by a mean of 0.15 eV, and by up to 0.7 (25%). An electrode twice as thick moved two stacks' barriers by up to 0.07 eV (3%), and Quantum ESPRESSO matched VASP's PBEsol barriers to a mean of 0.01 eV (under 1%). The barriers' changes on switching also miss our mark. Eight are a mean of 0.7 eV (130%) from measured ones, which is worse than guessing no change. SrRuO₃'s screening length on BaTiO₃ is 2.1 and 3.4 times two measured ones. An electrode twice as thick moved two stacks' changes by 0.05 eV (14 and 10%). Faces of nearly the same energy can have very different barriers, and the search can miss a lower one. Between HfO₂, Hf₀.₅Zr₀.₅O₂ and ZrO₂ on one electrode, beyond the usual shift between those films, 30% of the barriers differed by over 0.25 eV (14% of their mean), and the worst by 2.5 eV, which can reverse the change on switching. So such a difference may come from the face that was found, and not from the film or electrode.", "numerical_checks": "The relaxation took 5 DFT points, and left a largest force of 0.026 eV/Å. With the faces' tails fitted, r²SCAN+rVV10's voltage across the film, as the top's barrier less the bottom's, is 0.19 V, where a plain line gives 0.02. A single point with spin ended with no moment over 0.05 µB. A finer k-mesh moves PBEsol's barriers by up to 0.033 eV (0.8% of its gap), and the voltage across the film from 0.182 to 0.170 V (by 6%).", "doubts": ["The electrode is strained by up to 6.9%."], "the_film's_bulk": {"lattice": "stress-free", "atoms_in_its_cell": 12, "that_cell's_r²SCAN+rVV10_edges_A": [5.245, 5.035, 5.057], "angles_deg": [90.0, 90.0, 90.0], "gaps_eV": {"r²SCAN+rVV10": 4.59, "PBEsol": 4.03, "LDA": 3.97, "RPBE": 4.14, "TASK": 5.33, "HSE06": 5.75}, "the_polar_phase's_r²SCAN+rVV10_polarisation_across_the_film_uC_per_cm2": 54.7, "its_PBEsol_optical_permittivity": 5.22}, "the_electrodes": {"crystal": "fcc Al", "face": "Al(111)", "r²SCAN+rVV10_bulk_a_b_c_A": [3.984, 3.984, 3.984], "principal_strains_to_fit_the_film_percent": [3.2, -6.9], "atomic_planes": 5, "atoms_in_its_first_plane": {"Al": 4}}, "on_switching": {"about": "The downward state is the upward one inverted. Each polarity has its own lowest interfaces, so these include any change in their bonding or registry, which a real electrode may not follow. The effective screening length is ε₀ times the barrier's change over the displacement field's, and is negative where that bonding outweighs the imperfect screening.", "either_electrode": {"electron_barrier_with_the_polarisation_pointing_away_less_towards_it_eV": {"r²SCAN+rVV10": -0.19, "PBEsol": -0.18, "LDA": -0.2, "RPBE": -0.18, "TASK": -0.24, "the_methods_agree_in_sign": "yes", "PBEsol_on_a_finer_k-mesh": -0.17}, "r²SCAN+rVV10_effective_screening_length_A": -0.014}}, "polarised_upwards": {"outcome": "It stays polar, with 103% of the bulk's polarisation across its middle.", "between_the_outermost_cation_planes_A": 17.63, "barriers_at_the_bottom_and_top_eV": {"HSE06's edges on r²SCAN+rVV10's line-up": {"for_electrons": [1.83, 2.02], "for_holes": [3.91, 3.72]}, "r²SCAN+rVV10": {"for_electrons": [1.41, 1.6], "for_holes": [3.17, 2.99]}, "PBEsol": {"for_electrons": [1.18, 1.36], "for_holes": [2.84, 2.66]}, "LDA": {"for_electrons": [1.1, 1.31], "for_holes": [2.86, 2.66]}, "RPBE": {"for_electrons": [1.25, 1.43], "for_holes": [2.88, 2.7]}, "TASK": {"for_electrons": [1.68, 1.93], "for_holes": [3.63, 3.39]}, "PBEsol_on_a_finer_k-mesh": {"for_electrons": [1.21, 1.38], "for_holes": [2.8, 2.63]}}, "upward_field_in_the_film_MV_per_cm": {"r²SCAN+rVV10": 1.1, "PBEsol": 1.0, "LDA": 1.2, "RPBE": 1.0, "TASK": 1.4}, "r²SCAN+rVV10_in_the_middle": {"upward_polarisation_of_its_structure_at_no_field_uC_per_cm2": 56.6, "upward_displacement_field_uC_per_cm2": 57.1, "strain_across_the_film_percent": -0.1}, "r²SCAN+rVV10_cation_planes_from_the_bottom": {"height_A": [0.0, 2.51, 5.05, 7.57, 10.1, 12.62, 15.13, 17.63], "cations'_offset_above_their_layer's_anions_A": [null, 0.29, 0.3, 0.3, 0.3, 0.31, 0.31, null], "that_offset_in_the_bulk_A": [0.29, 0.29, 0.29, 0.29, 0.29, 0.29, 0.29, 0.29], "states_at_the_Fermi_level_per_eV_and_cation": [0.087, 0.0041, 0.00034, 3.6e-05, 7.5e-05, 0.001, 0.015, 0.32], "cations'_mean_Bader_charge_e": [2.6, 2.67, 2.67, 2.67, 2.67, 2.67, 2.67, 2.3]}, "r²SCAN+rVV10_interfaces": {"bottom": {"outermost_cations_to_the_electrode's_first_plane_A": 3.12, "that_plane's_buckling_A": 0.22, "outermost_non-metals'_heights_beyond_those_cations_A": {"O": [1.23, 1.23]}, "contacts_from_the_film_to_the_electrode": [{"pair": "O–Al", "per_nm2": 7.6, "shortest_and_mean_A": [1.78, 1.78]}, {"pair": "Zr–Al", "per_nm2": 11.4, "shortest_and_mean_A": [3.44, 3.46]}, {"pair": "Hf–Al", "per_nm2": 7.6, "shortest_and_mean_A": [3.45, 3.47]}], "Bader_charge_of_the_electrode's_nearer_half_e_per_nm2": 3.82, "outermost_non-metals'_mean_Bader_charges_e": {"O": -1.47}, "search": "PET-MAD relaxed 192 structures, and DFT tried 4. In J/m² over the chosen one they had 0.00, 0.23, 0.34, 0.26 in r²SCAN+rVV10, roughly, and 0.00, 0.08, 0.18, 0.20 on PET-MAD."}, "top": {"outermost_cations_to_the_electrode's_first_plane_A": 2.45, "that_plane's_buckling_A": 0.19, "outermost_non-metals'_heights_beyond_those_cations_A": {"O": [0.48, 0.48]}, "contacts_from_the_film_to_the_electrode": [{"pair": "O–Al", "per_nm2": 7.6, "shortest_and_mean_A": [1.88, 1.89]}, {"pair": "Hf–Al", "per_nm2": 15.1, "shortest_and_mean_A": [2.95, 3.1]}, {"pair": "Zr–Al", "per_nm2": 15.1, "shortest_and_mean_A": [2.96, 3.09]}], "Bader_charge_of_the_electrode's_nearer_half_e_per_nm2": 1.52, "outermost_non-metals'_mean_Bader_charges_e": {"O": -1.47}, "search": "PET-MAD relaxed 192 structures, and DFT tried 3. In J/m² over the chosen one they had 0.00, 0.02, 0.08 in r²SCAN+rVV10, roughly, and 0.00, 0.10, 0.11 on PET-MAD."}}, "r²SCAN+rVV10_structure": {"formula": "O32Zr8Hf8Al20", "cell_A": [[0.002, 5.035, 0.0], [-5.245, 0.0, 0.0], [-1.506, -1.016, 32.548]], "atoms_x_y_z_A": "Al -1.51 2.09 -5.50; Al -4.13 2.11 -5.50; Al -0.20 4.59 -5.45; Al -2.82 4.59 -5.42; Al -0.20 1.25 -3.24; Al -2.82 1.26 -3.20; Al -4.12 3.74 -3.02; Al -1.49 3.75 -3.02; O -1.47 3.74 -1.23; O -4.10 3.81 -1.23; Zr -2.75 2.64 -0.02; Hf -0.13 4.81 0.02; O -1.87 0.88 0.62; O -4.51 1.54 0.64; O -3.84 3.93 1.26; O -1.20 3.52 1.27; Hf -5.03 2.54 2.50; Zr -2.41 4.94 2.51; O -3.28 1.60 3.18; O -0.64 0.85 3.20; O -3.99 3.93 3.77; O -1.35 3.53 3.77; Hf -0.13 4.89 5.04; Zr -2.75 2.56 5.05; O -1.90 0.83 5.70; O -4.53 1.57 5.73; O -3.83 3.93 6.30; O -1.18 3.52 6.30; Zr -2.42 4.91 7.57; Hf -5.04 2.57 7.57; O -3.27 1.60 8.23; O -0.64 0.86 8.25; O -3.99 3.94 8.83; O -1.34 3.53 8.83; Zr -2.76 2.56 10.10; Hf -0.14 4.90 10.10; O -1.91 0.82 10.75; O -4.54 1.58 10.77; O -3.84 3.94 11.36; O -1.19 3.52 11.36; Hf -5.03 2.57 12.62; Zr -2.41 4.91 12.63; O -3.25 1.63 13.23; O -0.62 0.83 13.26; O -3.97 3.95 13.90; O -1.32 3.52 13.90; Hf -0.16 4.91 15.13; Zr -2.77 2.55 15.14; O -1.95 0.78 15.67; O -4.58 1.63 15.71; O -3.89 3.97 16.45; O -1.25 3.51 16.47; Hf -5.02 2.59 17.61; Zr -2.41 4.88 17.64; O -3.25 1.64 18.10; O -0.65 0.85 18.11; Al -0.59 1.04 19.98; Al -3.22 1.47 19.99; Al -1.56 3.57 20.16; Al -4.19 3.94 20.16; Al -1.73 0.37 22.43; Al -3.00 2.90 22.44; Al -0.37 2.88 22.45; Al -4.34 0.41 22.45; Al -1.70 1.97 24.73; Al -4.32 2.00 24.77; Al -0.39 4.50 24.77; Al -3.02 4.49 24.77"}}, "run_times": ["r²SCAN+rVV10 relaxation of the film's bulk crystal in VASP (12 atoms): 974 s on 32 vCPUs (AMD EPYC).", "r²SCAN+rVV10, PBEsol, LDA, RPBE, TASK band edges of the film's bulk crystal in VASP (12 atoms): 110 s on 32 vCPUs (AMD EPYC).", "HSE06 band edges of the film's bulk crystal in VASP (12 atoms): 2,856 s on 32 vCPUs (AMD EPYC).", "r²SCAN+rVV10 Berry phases and PBEsol optical permittivity of the film's bulk crystal in VASP (12 atoms): 1,084 s on 32 vCPUs (AMD EPYC).", "r²SCAN+rVV10 relaxation of an electrode's bulk crystal in VASP (4 atoms): 194 s on 16 vCPUs (AMD EPYC).", "search for an interface's structure with the learned potential PET-MAD, 2 runs (44 atoms): 195 to 244 s each on 32 vCPUs (AMD EPYC).", "first relaxation of a capacitor with the learned potential PET-MAD, 7 runs (56 to 68 atoms): 12 to 16 s each on 8 vCPUs (AMD EPYC, Intel Xeon).", "r²SCAN+rVV10 relaxation of a capacitor in VASP, with steps from PET-MAD, 7 runs (56 to 68 atoms): 531 to 1,525 s each on 32 vCPUs (AMD EPYC, Intel Xeon).", "r²SCAN+rVV10 single point of a capacitor in VASP, with Bader charges by critic2 (68 atoms): 384 s on 32 vCPUs (AMD EPYC).", "PBEsol, LDA, RPBE single points of a capacitor in VASP (68 atoms): 258 s on 32 vCPUs (AMD EPYC).", "PBEsol single point of a capacitor in VASP (68 atoms): 271 s on 32 vCPUs (AMD EPYC).", "r²SCAN+rVV10 single point of a capacitor with spin in VASP (68 atoms): 922 s on 32 vCPUs (AMD EPYC).", "TASK single point of a capacitor in VASP (68 atoms): 307 s on 32 vCPUs (AMD EPYC).", "r²SCAN+rVV10 band edges and Berry phase of a crystal that repeats the film's middle in VASP (12 atoms): 149 s on 32 vCPUs (Intel Xeon)."]}